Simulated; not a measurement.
{"step": "Ni(CH3N(CH3)CHCH(CH3)O)* → Ni* + CH3N(CH3)CHCH(CH3)O*", "face": "NiSi₂(111)", "about": "Part of a network of reactions for the thermal atomic layer deposition of NiSi2 on itself. The slab was cut from the crystal at rev-vdW-DF2's lattice (a = 5.437 Å), and is 10.9 Å thick, with its lowest 50% of atoms held and Si outermost. In rev-vdW-DF2 it had the lowest surface energy of 18 endings of 9 low-index faces that aren't polar, each in its smallest cell, at chemical potentials midway between those of the film's equilibria with its two neighbouring solids. In rev-vdW-DF2's tests of this slab with Cl, CO and an adatom, a finer k-mesh than the energies' moved an energy of adsorption by up to 0.02 eV (2.5%), a wider cell (where the site was the same) by 0.009 eV (1.1%), and more held layers by 0.01 eV (1.2%), where the percentages are of those energies' mean size.", "method": "Plane-wave PAW DFT in our DFT code. rev-vdW-DF2 made the structures and vibrations, from starts that learned potentials proposed, and r²SCAN+rVV10, optB88-vdW and RPBE are single points on those structures. optB88-vdW is close kin to rev-vdW-DF2, so their agreement shows little, and RPBE has no dispersion, so it binds large fragments too weakly. A star marks what is adsorbed. Each fragment is alone in its cell on a clean face, where a film that grows is crowded and rough. Energies are electronic, with no zero-point energy unless they say so. The slab is Ni36Si72, with its lowest 54 atoms held, in a cell of 1.15 nm² by 30 Å, with a dipole correction. Its k-mesh is 2×2 shifted for structures and 3×3 shifted for energies, which are extrapolated from a Gaussian smearing of 0.2 eV. Each energy had a search for lower electronic states. rev-vdW-DF2's also tested for a magnet, and the other methods have spin only where it found one. Wavenumbers are with the slab held still, so by the reduced mass the stretch of a bond to one of its atoms is too low, by up to about half where that atom is much the lighter. Reactants and products are each at their lowest found, and apart, from runs that aren't among those timed here. Atoms count as bonded within 1.22 times the sum of their covalent radii plus 0.1 Å, and hollows of different stacking aren't told apart.", "search": "The learned potential PET-MAD began 32 scans, and refined the lowest, which it also tried at 24 other places. Another learned potential climbed from 32 copies of the lowest tops. DFT tried 3 of the lowest paths, and a lower one may exist. Moves between sites and conformers are taken to be faster than the step. One calculator jumped between all these structures, which is the likely cause of any warning on its trajectory's energy.", "known_errors": ["Against 15 barriers of small molecules on Ru, Rh, Ir and NiAl, derived from measurements (three are those of functionals that match molecular beams, one of them RPBE), the mean absolute error was 0.41 eV (46% of the mean size) in rev-vdW-DF2, 0.50 (55%) in r²SCAN+rVV10, 0.35 (39%) in optB88-vdW and 0.16 (18%) in RPBE. On average rev-vdW-DF2 put the 7 from the gas 0.56 eV (77%) too low, the 5 splittings on the surface 0.29 eV (31%) too low and the 3 recombinations 0.28 eV (22%) too high. In rev-vdW-DF2, 29 differences between them of over 0.2 eV (0.87 on average) were 58% off, and 86% had the right sign. So rev-vdW-DF2 missed our pass mark (0.2 eV and 25%, with differences under 50% off and 85% right in sign). RPBE met it. Trends between faces are barely tested. No measured case had a halogen, a precursor or a large ligand, or was on Mo or a silicide.", "In all 26 whole reactions that were checked against tabulated enthalpies (of metal halides, carbonyls and RuO₄), all four methods put the way from the gaseous precursor to the film too far uphill, by a mean 1.6 to 1.9 eV a molecule (47% to 57% of the mean size). Their spread doesn't show this error, and how it's shared among the steps is unknown.", "A random 162 steps were searched again on PET-MAD alone, about three times as hard and from another seed. In rev-vdW-DF2 its top was over 0.1 eV lower (about 14% of a typical barrier) in 24, and that much higher in 11. Only 10 of the lower ones were converged saddles that lead to the products, and those were at most 0.5 eV lower.", "As a test of the program alone, VASP made r²SCAN+rVV10 single points on the same structures for 1099 steps of smaller fragments without spin. Its barriers differed from our DFT code's by a mean 0.004 eV (0.6% of their mean size), and by at most 0.03."], "outcome": "The top is a saddle that was converged on DFT's forces, with a negative curvature along its mode. DFT relaxations from its two sides gave the structures before and after it. Those could stop at 0.05 eV/Å, so either may be a shelf and no true minimum.", "top_above_the_reactants_eV": {"rev-vdW-DF2": 0.65, "r²SCAN+rVV10": 0.76, "optB88-vdW": 0.61, "RPBE": 0.45, "range": "0.31 eV, 50% of their mean size (0.15 eV without RPBE)"}, "reaction_energy_eV": {"rev-vdW-DF2": 0.3, "r²SCAN+rVV10": 0.34, "optB88-vdW": 0.29, "RPBE": 0.14, "range": "0.20 eV, 75% of their mean size (0.05 eV without RPBE)", "signs": "agree"}, "rates": {"about": "By transition-state theory, at kT/h over the highest in free energy of the top and the two sides, with no tunnelling, diffusion or count of equivalent paths. Where two fragments meet, a constant is per site, and is to be multiplied by both coverages. The adsorbate's atoms vibrate harmonically on a rigid slab, with imaginary modes and those under 50 cm⁻¹ raised to that, which understates the entropy of what is loosely bound.", "°C": [200, 300, 400], "forward": {"rev-vdW-DF2_zero_point_change_to_the_top_eV": -0.07, "rev-vdW-DF2_prefactor_over_the_top_at_300_°C_per_s": "8.8e+13", "log10_rate_constant_per_s": {"rev-vdW-DF2": [7.7, 8.9, 9.7], "r²SCAN+rVV10": [6.5, 7.9, 8.8], "optB88-vdW": [8.1, 9.2, 10.0], "RPBE": [9.8, 10.6, 11.1], "range": [3.3, 2.7, 2.3], "range_without_RPBE": [1.6, 1.3, 1.2]}}, "backward": {"rev-vdW-DF2_zero_point_change_to_the_top_eV": -0.02, "rev-vdW-DF2_prefactor_over_the_top_at_300_°C_per_s": "9.1e+12", "log10_rate_constant_per_s": {"rev-vdW-DF2": [9.5, 10.2, 10.6], "r²SCAN+rVV10": [8.7, 9.5, 10.0], "optB88-vdW": [9.8, 10.4, 10.8], "RPBE": [9.8, 10.4, 10.8], "range": [1.1, 0.9, 0.8], "range_without_RPBE": [1.1, 0.9, 0.8]}}}, "in_rev-vdW-DF2": {"apart": {"Ni(CH3N(CH3)CHCH(CH3)O)*": "Ni to 3 Ni and 4 Si; O to 1 Si; C to 1 Si", "Ni*": "Ni to 3 Ni and 4 Si", "CH3N(CH3)CHCH(CH3)O*": "O to 1 Si; C to 1 Si"}, "along_the_path": {"before": {"eV_against_the_top_on_the_structures_mesh": -0.67, "parting_Ni1–N11_Å": 2.07, "bonded": "Ni to 3 Ni and 4 Si; O to 1 Si; C to 1 Si"}, "top": {"eV_against_the_top_on_the_structures_mesh": 0.0, "parting_Ni1–N11_Å": 3.14, "bonded": "Ni to 3 Ni and 4 Si; O to 1 Si; C to 1 Si"}, "after": {"eV_against_the_top_on_the_structures_mesh": -0.3, "parting_Ni1–N11_Å": 3.34, "bonded": "Ni to 3 Ni and 4 Si; O to 1 Si; C to 1 Si"}}, "at_the_top": {"bonds_to_the_slab_Å": {"Ni1–Si(s)": [2.17, 2.27, 2.27, 2.34], "Ni1–Ni(s)": [2.53, 2.54, 2.56], "O8–Si(s)": [1.68], "C9–Si(s)": [2.05]}, "own_bonds_Å": {"C2–C6": 1.52, "C6–O8": 1.44, "C6–C9": 1.55, "C9–N11": 1.42, "N11–C12": 1.45, "N11–C16": 1.45}, "bader_charge_e": -1.5, "bader_charges_e": {"Ni1": -0.35, "C2": 0.04, "C6": 0.48, "O8": -1.33, "C9": -0.1, "N11": -1.05, "C12": 0.35, "C16": 0.35}, "work_function_eV": {"clean": 4.74, "with_it": 4.02}, "d_band_centre_of_the_bonded_atoms_when_clean_eV": -2.67, "largest_move_of_a_slab_atom_Å": 0.42, "wavenumbers_cm-1": "244i 60 74 98 102 127 143 169 199 204 210 217 231 244 258 319 347 409 580 589 664 765 849 910 969 1001 1044 1071 1082 1094 1104 1113 1211 1279 1307 1324 1350 1353 1400 1418 1422 1427 1435 1441 1452 1461 2798 2858 2868 2884 2894 2902 2952 3020 3022 3034 3047", "structure_Å": "Ni1 0.00 0.00 0.51; C2 4.33 -0.72 3.77; H3 5.22 -1.36 3.76; H4 3.54 -1.23 4.34; H5 4.57 0.23 4.27; C6 3.89 -0.45 2.33; H7 4.75 -0.01 1.79; O8 3.59 -1.73 1.72; C9 2.78 0.63 2.25; H10 3.29 1.57 2.52; N11 1.67 0.47 3.12; C12 1.05 -0.80 3.43; H13 1.57 -1.61 2.90; H14 -0.02 -0.82 3.14; H15 1.10 -1.01 4.52; C16 1.05 1.69 3.61; H17 1.71 2.22 4.32; H18 0.81 2.38 2.78; H19 0.11 1.45 4.12; Si(s) -0.01 0.04 -1.66; Ni(s) -1.93 -1.07 -0.75; Ni(s) 1.88 -1.09 -0.83; Ni(s) 0.07 2.25 -0.65; Si(s) 2.11 0.98 0.34; Si(s) 0.01 -2.22 0.04; Si(s) -1.90 1.16 0.08; Si(s) 3.83 -2.10 0.10"}}, "run_times": ["a search for a fragment's poses with the learned potential PET-MAD (127 atoms): 1,167 s on 16 vCPUs (AMD EPYC).", "a search for a step's saddles with the learned potential PET-MAD (127 atoms): 2,403 s on 16 vCPUs (AMD EPYC).", "rev-vdW-DF2 search for a saddle and its ends in our DFT code, with the learned potential PET-MAD choosing the steps, 2 runs (127 atoms): 1,036 to 1,308 s each on 16 vCPUs (AMD EPYC, Intel Xeon).", "rev-vdW-DF2 relaxation of a slab in our DFT code (108 atoms): 33 s on 16 vCPUs (AMD EPYC).", "rev-vdW-DF2 single point on a slab in our DFT code, with a search for lower electronic states, 3 runs (108 to 127 atoms): 26 to 1,064 s each on 16 vCPUs (AMD EPYC, Intel Xeon).", "r²SCAN+rVV10 single point on a slab in our DFT code, with a search for lower electronic states, 2 runs (108 to 127 atoms): 154 to 492 s each on 16 vCPUs (AMD EPYC, Intel Xeon).", "optB88-vdW single point on a slab in our DFT code, with a search for lower electronic states, 2 runs (108 to 127 atoms): 47 to 70 s each on 16 vCPUs (AMD EPYC).", "RPBE single point on a slab in our DFT code, with a search for lower electronic states, 2 runs (108 to 127 atoms): 34 to 56 s each on 16 vCPUs (AMD EPYC).", "searches for saddles and their ends with a learned potential, and not DFT (127 atoms): 28 s on one shared H100.", "rev-vdW-DF2 force constants of an adsorbate by finite differences in our DFT code, 4 runs (127 atoms): 541 to 2,185 s each on 16 vCPUs (AMD EPYC, Intel Xeon)."]}